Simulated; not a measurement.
{"series": "Ir(EtCp)(chd)* + O* → Ir(cyclo[CH2CHCHCHCHCH])(EtCp)* + OH* (EtCp is ethylcyclopentadienyl, C7H9) (chd is 1,3-cyclohexadiene, C6H8) on Ir(211)", "what_changes": "the layer that covers the face", "about": "These values are gathered from the members' own records, and the series may have further members that aren't given here. A pair of members is compared in the methods that have both. The methods disagree on it if two put it in opposite orders, each by more than any stated margin, and it's otherwise too close to tell if one is within that margin. Signs are counted likewise. A percentage is null where the mean size is within the margin. Agreement between methods doesn't show that they're right.", "quantities": [{"quantity": "the top above the reactants, in eV", "methods_and_checks": ["Plane-wave PAW DFT. rev-vdW-DF2 made the structures and vibrations, from starts that learned potentials proposed, and r²SCAN+rVV10, optB88-vdW and RPBE are single points on those structures. optB88-vdW is close kin to rev-vdW-DF2, so their agreement shows little. RPBE has no dispersion, so it binds large fragments too weakly, to the slab and to each other. A star marks what is adsorbed. Energies are electronic, with no zero-point energy unless they say so. PET-MAD ran with D3 dispersion. A covered cell keeps its whole layer, and no barrier to getting through that is counted. Against 15 barriers of small molecules on Ru, Rh, Ir and NiAl, derived from measurements (three are those of functionals that match molecular beams, one of them RPBE), the mean absolute error was 0.41 eV (46% of the mean size) in rev-vdW-DF2, 0.50 (55%) in r²SCAN+rVV10, 0.35 (39%) in optB88-vdW and 0.16 (18%) in RPBE. On average rev-vdW-DF2 put the 7 from the gas 0.56 eV (77%) too low, the 5 splittings on the surface 0.29 eV (31%) too low and the 3 recombinations 0.28 eV (22%) too high. In rev-vdW-DF2, 29 differences between them of over 0.2 eV (0.87 on average) were 58% off, and 86% had the right sign. So rev-vdW-DF2 missed our pass mark (0.2 eV and 25%, with differences under 50% off and 85% right in sign). RPBE met it. Trends between faces are barely tested. No measured case had a halogen, a precursor or a large ligand, or was on Mo or a silicide. That check is of clean faces. Among spectators only two values were checked, water's binding among O on Ru and CO's barrier to burning among O on Rh (with 0.44 of a layer, against the measured 0.5), and the mean absolute error was 0.18 eV (20% of the mean size) in rev-vdW-DF2, 0.33 (37%) in r²SCAN+rVV10, 0.18 (21%) in optB88-vdW and 0.27 (30%) in RPBE. These are too few for a pass."], "members": [{"member": "none", "rev-vdW-DF2": 1.86, "r²SCAN+rVV10": 1.92, "optB88-vdW": 1.97, "RPBE": 2.23}, {"member": "O*, 14 in the cell, or 7.7 a nm²", "note": "Its own record lists doubts.", "rev-vdW-DF2": 1.23, "r²SCAN+rVV10": 1.73, "optB88-vdW": 1.07, "RPBE": 0.7}], "agreement": {"margin": 0.05, "all methods but RPBE": {"on_each_member's_sign": {"agree": 2, "disagree": 0}, "on_each_pair's_order": {"agree": 1, "disagree": 0}}, "all methods": {"on_each_member's_sign": {"agree": 2, "disagree": 0}, "on_each_pair's_order": {"agree": 1, "disagree": 0}}, "r²SCAN+rVV10 against rev-vdW-DF2": {"on_each_member's_sign": {"agree": 2, "disagree": 0}, "on_each_pair's_order": {"agree": 1, "disagree": 0}, "mean_difference": 0.28, "mean_absolute_difference_as_percent_of_the_mean_size": 18.1, "mean_absolute_difference_in_changes_between_members_as_percent_of_their_mean_size": 69.8}, "optB88-vdW against rev-vdW-DF2": {"on_each_member's_sign": {"agree": 2, "disagree": 0}, "on_each_pair's_order": {"agree": 1, "disagree": 0}, "mean_difference": -0.025, "mean_absolute_difference_as_percent_of_the_mean_size": 8.7, "mean_absolute_difference_in_changes_between_members_as_percent_of_their_mean_size": 42.9}, "RPBE against rev-vdW-DF2": {"on_each_member's_sign": {"agree": 2, "disagree": 0}, "on_each_pair's_order": {"agree": 1, "disagree": 0}, "mean_difference": -0.08, "mean_absolute_difference_as_percent_of_the_mean_size": 29.1, "mean_absolute_difference_in_changes_between_members_as_percent_of_their_mean_size": 142.9}}}]}